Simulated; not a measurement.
{"formula": "Zn2Ga", "space_group": "Fd-3m", "property": "plasma frequency and Fermi velocity", "method": {"name": "r²SCAN", "program": "The DFT code and BoltzTraP2 26.3.1", "known_error": "In our tests on 28 metals, its plasma frequencies missed the measured ones by 13% in the median and were mostly too high, most of all in the magnets Fe and FeSn, at 1.7 and 2.6 times the measured."}, "notes": ["BoltzTraP2 interpolated the bands from 1240 irreducible k-points. The sums over the Fermi surface are at 300 K, without spin–orbit coupling. The plasma frequency is Drude's, unscreened. All electrons are taken to have one mean free path λ, which isn't calculated. Correlations that make electrons heavier are left out."], "caution": "The crystal's structure or ground state is in some doubt; see the notes after the results.", "structure": {"origin_choice": 2, "cell": {"a": 7.27}, "sites": [["Zn", "16c", 0, 0, 0], ["Ga", "8b", 0.375, 0.375, 0.375]], "relaxed_in": "r²SCAN", "starting_structure": "a calculated one from the Alexandria database"}, "values": {"plasma_frequency_eV": 10.13, "rms_fermi_velocity_1e5_m_per_s": 14.5, "resistivity_times_mean_free_path_1e-16_ohm_m2": 7.27}, "ground_state": {"method": "r²SCAN", "program": "dft", "energy_above_hull_meV_per_atom": 139, "magnetic_order": "none"}, "notes_on_the_results": {"notes": ["On their own k-mesh, these sums have 0.30 states per eV and atom at the Fermi level.", "The remaining notes are on the crystal's structure and ground state.", "Another structure of this formula, one from Alexandria in space group P-3m1, lies 73 meV per atom below the crystal."]}, "run_times": {"this_property": ["r²SCAN single point with band energies, 7 runs (6 atoms, 8×8×8 k-mesh): from 10 s (bands at 35 k-points) to 41 s (bands at 320 k-points) on 4 vCPUs (Intel Xeon), summing to 3.0 min.", "r²SCAN single point with band energies, 2 runs (6 atoms, 8×8×8 k-mesh): 9 s (bands at 455 k-points) and 16 s (bands at 1,240 k-points) on 16 vCPUs (Intel Xeon).", "BoltzTraP2, band interpolation and Boltzmann transport, 5 runs (6 atoms): from 9 s (6 bands, 84 irreducible k-points) to 28 s (6 bands, 1,240 irreducible k-points) on 4 vCPUs (AMD EPYC), summing to 75 s.", "Together these used 23 vCPU-minutes."]}}